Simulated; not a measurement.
{"formula": "Cu2HgGeTe2Se2", "space_group": "Fmm2", "property": "orbital make-up of the electronic states", "method": {"name": "r²SCAN+rVV10, with Löwdin's projections of the states", "program": "our DFT code", "known_error": "In our tests on 61 crystals, our DFT code and VASP agreed within 0.05 eV on a centre and 1 point on a share nine times in ten, but another choice of orbitals often changes a share by 10 to 60% of itself, and typically moves a centre by 0.1 eV, or by 0.3 for an early metal's d and 0.7 for a metal's p."}, "notes": ["Our DFT code projects the states on free atoms' orbitals, made orthogonal by Löwdin's method, and our own script averages over energy, so counts and shares are approximate.", "A shell's centre is the mean energy of the middle 80% of its filled states, over all its element's atoms, and its marks are the means around their 10% and 90% points. Its count includes its share of the bonds, so a formally empty shell has one too.", "Energies are from the Fermi level, and states are counted down to −12 eV, or −17 for Hg 5d, Ge 4s, Ge 4p, Te 5s, Te 5p and Se 4p. A shell may have gaps between its marks, so its centre is a mean and needn't be a level. Weight in a distant band can pull a mark far out, and the centre too.", "Densities of states are of both spins, and are converged to about 5%, except beside narrow peaks and in dips. Those at the Fermi level are averaged over about 0.1 eV, so beside a steep edge they take in its tail.", "The rest of the states lies in shells that aren't named, such as most elements' outer s, or in no orbital, as between the atoms. Most metals' empty p shells aren't projected on, so their neighbours' counts and shares take in part of that weight.", "These states are calculated without spin–orbit coupling, which would split Hg 5d, Se 4p and Te 5p.", "The remaining notes are on the crystal's structure and ground state.", "r²SCAN+rVV10 puts Cu's and Ag's filled d levels too high, so such a compound's gap is typically 0.6 to 1.1 eV too narrow, and can close."], "values": {"filled_shells": {"Cu 3d": {"electrons_per_atom": 9.8, "centre_eV": -2.3, "lower_mark_eV": -3.7, "upper_mark_eV": -1.1}, "Hg 5d": {"electrons_per_atom": 10.0, "centre_eV": -7.37, "lower_mark_eV": -7.6, "upper_mark_eV": -6.5}, "Ge 4s": {"electrons_per_atom": 1.4, "centre_eV": -9.84, "lower_mark_eV": -14.5, "upper_mark_eV": -5.1}, "Ge 4p": {"electrons_per_atom": 2.3, "centre_eV": null, "lower_mark_eV": null, "upper_mark_eV": -1.8}, "Te 5s": {"electrons_per_atom": 1.8, "centre_eV": -11.8, "lower_mark_eV": -12.6, "upper_mark_eV": -6.5}, "Te 5p": {"electrons_per_atom": 4.5, "centre_eV": -3.26, "lower_mark_eV": -6.3, "upper_mark_eV": -0.7}, "Se 4p": {"electrons_per_atom": 4.7, "centre_eV": -3.75, "lower_mark_eV": -6.5, "upper_mark_eV": -1.1}}, "states_at_the_fermi_level_per_eV_per_atom": 0.033, "mean_states_per_eV_per_atom_in_ranges_from_the_fermi_level": {"−1.5 to 0 eV": 0.61, "−0.3 to 0 eV": 0.16, "0 to 0.3 eV": 0.015, "0 to 1.5 eV": 0.18}, "shares_at_the_fermi_level_percent": {"Te 5p": 39, "Cu 3d": 29, "Se 4p": 21, "Ge 4s": 2, "Ge 4p": 1, "Hg 5d": 1, "the rest": 7}, "states_at_the_fermi_level_per_eV_per_atom_of_its_element": {"Cu 3d": 0.038, "Hg 5d": 0.003, "Ge 4s": 0.005, "Ge 4p": 0.004, "Te 5s": 0.0, "Te 5p": 0.051, "Se 4p": 0.027}}, "structure": {"cell": {"a": 8.471, "b": 8.433, "c": 11.419}, "sites": [["Cu", "8b", 0.25, 0.25, 0], ["Hg", "4a", 0, 0, 0.233], ["Ge", "4a", 0, 0, 0.7293], ["Te", "8d", 0.2344, 0, 0.8764], ["Se", "8c", 0, 0.2294, 0.6009]], "relaxed_in": "r²SCAN+rVV10", "starting_structure": "a calculated one from the Open Quantum Materials Database"}, "ground_state": {"method": "r²SCAN+rVV10", "program": "our DFT code", "energy_above_hull_meV_per_atom": 29, "magnetic_order": "none"}, "repeats": [{"of": "the analysis of the shells", "report": ["Where the record gives no value, any figure that this repeat has for it isn't a value either.", "Our own script projected VASP's r²SCAN+rVV10 states of our DFT code's structure on free atoms' orbitals, made orthogonal by Löwdin's method, so counts and shares are approximate.", "Filled states per atom, of the shells that this analysis covers, with their centre, and in brackets their mean energies around the 10% and the 90% mark: Cu 3d, 9.8 electrons at −2.30 eV (−3.69 to −1.13); Hg 5d, 10.0 electrons at −7.34 eV (−7.56 to −6.47); Ge 4s, 1.4 electrons at −9.82 eV (−14.51 to −4.99); Ge 4p, 2.3 electrons at −5.48 eV (−12.97 to −1.84); Te 5s, 1.8 electrons at −11.81 eV (−12.55 to −6.51); Te 5p, 4.5 electrons at −3.27 eV (−6.29 to −0.74); Se 4p, 4.7 electrons at −3.76 eV (−6.50 to −1.08).", "Energies are from the Fermi level, and states are counted down to −12 eV, or −17 for Hg 5d, Ge 4s, Ge 4p, Te 5s, Te 5p and Se 4p. A shell may have gaps between its marks, and a little weight in a distant band can pull either one far out."]}, {"of": "the analysis of the Fermi level", "report": ["Where the record gives no value, any figure that this repeat has for it isn't a value either.", "Our own script projected VASP's r²SCAN+rVV10 states of our DFT code's structure on free atoms' orbitals, made orthogonal by Löwdin's method, so counts and shares are approximate.", "States at the Fermi level, per eV and per atom of each element: Cu 3d 0.039, Hg 5d 0.003, Ge 4s 0.005, Ge 4p 0.004, Te 5s 0.000, Te 5p 0.051 and Se 4p 0.028. So the states there are 29% Cu 3d, 1% Hg 5d, 2% Ge 4s, 1% Ge 4p, 39% Te 5p, 21% Se 4p and 7% in other orbitals.", "All the states, of both spins, per eV and atom: 0.033 at the Fermi level. Below it they average 0.160 over 0.3 eV and 0.609 over 1.5 eV, and above it 0.014 and 0.181.", "Within 1.5 eV of the Fermi level, and averaged over about 0.1 eV, that density is highest (1.06) at the lower end of that range. It is lowest (0.013) at +0.15 eV."]}], "notes_on_the_results": {"notes": ["Part of Ge 4p lies far down, among the s bands, which pull its lower mark down to −13.0 eV, and can pull its centre too, which comes out at −5.51 eV, so neither is given as a value.", "Within 1.5 eV of the Fermi level the density of states, per eV and atom and averaged over about 0.1 eV, is highest (1.06) at the lower end of that range. Within 1.5 eV of the Fermi level it is lowest (0.014) at +0.15 eV."]}, "run_times": {"this_property": ["Our DFT code, r²SCAN+rVV10 single point with density of states (8 atoms, 7×7×7 k-mesh, 13×13×13 k-mesh for the density of states): 62 s on 16 vCPUs (AMD EPYC)."]}}